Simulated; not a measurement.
{"material": "amorphous Zn₀.₆Zr₀.₄O₀.₈₅N₀.₃₇ on InGaAs₂", "family": "amorphous insulators on silicon, germanium and other cubic channels", "design": {"channel": "InGaAs2", "host": "Zn", "guest": "Zr", "share": 0.4, "nitrogen": 0.3}, "what": "one periodic stack of amorphous Zn₀.₆Zr₀.₄O₀.₈₅N₀.₃₇ and InGaAs₂(001), with two interfaces", "formula": "Ga24In24Zn45Zr30As40N30O72", "method": "A stack is periodic, with two abrupt interfaces on InGaAs₂(001), and has no native oxide, interlayer, hydrogen or fixed charge. Both of the channel's faces end in Ga and In. The insulator has just enough extra anions to take the electrons of the faces' cut bonds. The channel is an unstrained, ordered cell of eight atoms, and not a random alloy. The insulator was melted and quenched between the faces by the learned potential PET-MAD, with every mass set to 25 u, under restraints that keep the channel whole, its back bonds free of anions, the anions apart and the film unpolarised. Then r²SCAN relaxed it for up to about eight steps at one k-point, with the channel's inner planes held, and lined up the two sides by the potentials at their atoms. The insulator's edges are medians over 6 cells of the glass alone, which PET-MAD quenched and r²SCAN relaxed. They are from PBE0 with 1/ε∞ of exact exchange, in one snapshot of PET-MAD's zero-point and 300 K vibrations. The channel's edges are HSE06's at r²SCAN's lattice, with the valence edge raised as spin–orbit coupling raises r²SCAN's. The code is our DFT code, but for the channel's lattice and spin–orbit shift and the glass's ε∞, which are VASP's.", "check_against_measurements": {"summary": "This method failed its check, against internal photoemission from one group on 12 channels and photoemission from seven groups on silicon. Between channels, a change in the insulator's conduction edge over the channel's valence edge was 0.68 eV off (root mean square), where 0.5 was allowed and predicting no change gives 0.70. A change of insulator was 0.69 eV off for electrons, against 0.64, and 0.87 for holes, against 0.92. Without silica, both were about twice as far off as predicting no change. Against internal photoemission, the conduction edges of insulators other than silica lay 0.5 eV too low on silicon, on average, and 0.5 eV too high on germanium. Barriers for holes were 0.7 eV too high on average, and Al₂O₃'s and HfO₂'s on silicon 0.9 to 2.3 eV too high. Nine of the alloy channels weren't compared, SiGe among them. The channel's gap, which the barrier for electrons subtracts, is unchecked, as are the density, the permittivity and the bonds.", "properties": {}}, "caveats": ["The potential feels no long-range field, and it sets where the ions near the interface end up, and so the interface's dipole. Melting eight pairs again in r²SCAN moved their mean barriers by up to 0.7 eV, and the standard errors leave that out.", "A stack has a gap if r²SCAN gives it over 0.3 eV at its one k-point. The others are averaged in, and the mean is unsound if they are the majority.", "By our own rule, a cell is partly crystallised if its cations' strongest Bragg peak is over half a perfect crystal's. Glassy ones have 0.15 to 0.4 of it, and some lie between.", "The hybrid's gaps of these glasses can miss those of real films by about 2 eV either way. Silica's is 9.9 eV against a measured 8.9 (Afanas'ev and Stesmans, 2000)."], "this_stack": {"electron_barrier_ev": 1.448, "hole_barrier_ev": 1.395, "r2scan_gap_at_one_k_point_ev": 1.281}, "mean_of_all_stacks": {"electron_barrier_ev": 1.586, "hole_barrier_ev": 1.257, "percent_with_a_gap": 100.0}, "partly_crystallised": false, "strongest_bragg_peak_of_the_cations": 0.216, "mean_atom_of_the_channel_faces": {"bonds_to_insulator_anions": 2.0, "bonds_to_insulator_cations": 0.062, "bonds_along_the_face": 0.0, "share_with_under_four_bonds": 0.125}, "largest_force_left_ev_angstrom": 0.323, "quench_ps": 15.0, "structure_from_learned_potential": {"lattice_angstrom": [[11.782, 0.0, 0.0], [0.0, 11.782, 0.0], [0.0, 0.0, 33.592]], "sites_fractional": [["Ga", 0.0169, 0.0062, 0.4309], ["In", 0.1893, 0.2584, 0.4429], ["Ga", 0.9963, 0.5582, 0.4275], ["In", 0.2863, 0.7778, 0.4444], ["Ga", 0.4529, 0.0411, 0.4437], ["In", 0.8146, 0.2812, 0.4487], ["Ga", 0.5179, 0.5047, 0.4429], ["In", 0.7022, 0.7443, 0.4424], ["As", 0.0971, 0.3962, 0.3932], ["As", 0.3602, 0.1589, 0.3942], ["As", 0.1275, 0.8652, 0.3944], ["As", 0.3982, 0.6323, 0.3984], ["As", 0.6288, 0.3639, 0.4019], ["As", 0.889, 0.1341, 0.3939], ["As", 0.593, 0.8979, 0.402], ["As", 0.8561, 0.6543, 0.3902], ["Ga", 0.9992, 0.2521, 0.3484], ["In", 0.2544, 0.0047, 0.3515], ["Ga", 0.002, 0.755, 0.3493], ["In", 0.2583, 0.5082, 0.3525], ["Ga", 0.5045, 0.2551, 0.3529], ["In", 0.7464, 0.0012, 0.3536], ["Ga", 0.5025, 0.758, 0.352], ["In", 0.7427, 0.4934, 0.3519], ["As", 0.1151, 0.125, 0.3069], ["As", 0.385, 0.375, 0.3069], ["As", 0.1151, 0.625, 0.3069], ["As", 0.385, 0.875, 0.3069], ["As", 0.6151, 0.125, 0.3069], ["As", 0.885, 0.375, 0.3069], ["As", 0.6151, 0.625, 0.3069], ["As", 0.885, 0.875, 0.3069], ["Ga", 0.0, 0.0, 0.263], ["In", 0.25, 0.25, 0.263], ["Ga", 0.0, 0.5, 0.263], ["In", 0.25, 0.75, 0.263], ["Ga", 0.5, 0.0, 0.263], ["In", 0.75, 0.25, 0.263], ["Ga", 0.5, 0.5, 0.263], ["In", 0.75, 0.75, 0.263], ["As", 0.1151, 0.375, 0.2192], ["As", 0.385, 0.125, 0.2192], ["As", 0.1151, 0.875, 0.2192], ["As", 0.385, 0.625, 0.2192], ["As", 0.6151, 0.375, 0.2192], ["As", 0.885, 0.125, 0.2192], ["As", 0.6151, 0.875, 0.2192], ["As", 0.885, 0.625, 0.2192], ["Ga", 0.0, 0.25, 0.1754], ["In", 0.25, 0.0, 0.1754], ["Ga", 0.0, 0.75, 0.1754], ["In", 0.25, 0.5, 0.1754], ["Ga", 0.5, 0.25, 0.1754], ["In", 0.75, 0.0, 0.1754], ["Ga", 0.5, 0.75, 0.1754], ["In", 0.75, 0.5, 0.1754], ["As", 0.1151, 0.125, 0.1315], ["As", 0.385, 0.375, 0.1315], ["As", 0.1151, 0.625, 0.1315], ["As", 0.385, 0.875, 0.1315], ["As", 0.6151, 0.125, 0.1315], ["As", 0.885, 0.375, 0.1315], ["As", 0.6151, 0.625, 0.1315], ["As", 0.885, 0.875, 0.1315], ["Ga", 0.0018, 0.002, 0.088], ["In", 0.2472, 0.2553, 0.0843], ["Ga", 0.0031, 0.4997, 0.086], ["In", 0.2496, 0.7503, 0.0885], ["Ga", 0.5059, 0.9989, 0.0868], ["In", 0.7506, 0.2479, 0.0881], ["Ga", 0.4978, 0.5018, 0.0886], ["In", 0.7511, 0.7486, 0.0855], ["As", 0.1146, 0.3819, 0.0369], ["As", 0.4001, 0.1344, 0.0392], ["As", 0.1292, 0.8874, 0.0427], ["As", 0.3788, 0.6212, 0.0448], ["As", 0.6223, 0.3849, 0.0453], ["As", 0.8773, 0.1136, 0.045], ["As", 0.6174, 0.8751, 0.0407], ["As", 0.8994, 0.6338, 0.0401], ["Ga", 0.9777, 0.2501, 0.0031], ["In", 0.3111, 0.9612, 0.0043], ["Ga", 0.021, 0.766, 0.9955], ["In", 0.23, 0.5395, 0.9932], ["Ga", 0.5447, 0.2406, 0.9996], ["In", 0.7571, 0.9889, 0.9924], ["Ga", 0.4903, 0.7484, 0.0016], ["In", 0.7823, 0.483, 0.0022], ["Zn", 0.9901, 0.2646, 0.7053], ["N", 0.1493, 0.0664, 0.5451], ["O", 0.1606, 0.4048, 0.494], ["Zr", 0.3723, 0.7781, 0.5529], ["O", 0.7878, 0.3549, 0.8815], ["N", 0.851, 0.3411, 0.7235], ["O", 0.534, 0.0679, 0.6086], ["O", 0.3797, 0.9463, 0.5405], ["O", 0.0727, 0.0283, 0.9009], ["O", 0.2587, 0.9589, 0.8532], ["O", 0.7714, 0.7802, 0.4996], ["O", 0.3005, 0.3835, 0.555], ["Zn", 0.4093, 0.0443, 0.8538], ["Zr", 0.4784, 0.0767, 0.5487], ["N", 0.8028, 0.6715, 0.8956], ["O", 0.4146, 0.833, 0.6152], ["O", 0.5405, 0.7417, 0.5521], ["O", 0.5248, 0.3139, 0.8369], ["Zr", 0.7564, 0.7529, 0.7673], ["O", 0.924, 0.6293, 0.5442], ["Zn", 0.4449, 0.2819, 0.4839], ["Zn", 0.8607, 0.9209, 0.7123], ["O", 0.8276, 0.9506, 0.8609], ["O", 0.1376, 0.5355, 0.5551], ["N", 0.2961, 0.4797, 0.6446], ["Zr", 0.0048, 0.4898, 0.5149], ["Zn", 0.4729, 0.6974, 0.8383], ["O", 0.1952, 0.2203, 0.8067], ["O", 0.8427, 0.2079, 0.8065], ["Zr", 0.3524, 0.3065, 0.8243], ["Zn", 0.2349, 0.5498, 0.6916], ["Zn", 0.2307, 0.2177, 0.7463], ["O", 0.3579, 0.1838, 0.5744], ["O", 0.8647, 0.3343, 0.9763], ["Zn", 0.9988, 0.1567, 0.6179], ["Zn", 0.2933, 0.5465, 0.7977], ["Zr", 0.2691, 0.8415, 0.646], ["N", 0.5275, 0.4207, 0.6076], ["Zn", 0.5085, 0.3353, 0.7357], ["Zn", 0.9914, 0.9441, 0.8592], ["O", 0.0179, 0.2552, 0.5291], ["Zn", 0.1134, 0.9994, 0.7725], ["Zr", 0.8593, 0.5656, 0.5985], ["N", 0.3343, 0.1924, 0.8723], ["Zr", 0.8391, 0.4791, 0.7713], ["Zn", 0.4717, 0.2115, 0.9051], ["Zn", 0.6269, 0.4147, 0.6542], ["O", 0.0345, 0.5384, 0.6274], ["O", 0.7543, 0.7851, 0.7084], ["N", 0.267, 0.451, 0.8441], ["O", 0.8258, 0.1347, 0.9206], ["N", 0.2474, 0.699, 0.8892], ["O", 0.9593, 0.5704, 0.7167], ["Zr", 0.1838, 0.2518, 0.5398], ["Zr", 0.3776, 0.3483, 0.6071], ["Zr", 0.5536, 0.5789, 0.5836], ["N", 0.7161, 0.8885, 0.6018], ["Zn", 0.5671, 0.9043, 0.8192], ["O", 0.9973, 0.4117, 0.7895], ["O", 0.3059, 0.698, 0.5013], ["Zn", 0.8299, 0.7969, 0.9301], ["O", 0.3711, 0.5956, 0.5696], ["N", 0.1344, 0.6799, 0.9672], ["O", 0.7089, 0.5597, 0.5603], ["N", 0.7564, 0.5107, 0.6458], ["N", 0.8847, 0.7137, 0.6327], ["Zr", 0.0042, 0.6995, 0.6757], ["O", 0.2874, 0.2061, 0.4922], ["O", 0.6027, 0.6974, 0.7939], ["O", 0.158, 0.8298, 0.7767], ["O", 0.6796, 0.0863, 0.832], ["Zn", 0.8516, 0.4669, 0.6867], ["Zr", 0.8246, 0.021, 0.801], ["O", 0.637, 0.0028, 0.5401], ["N", 0.0293, 0.6251, 0.4752], ["O", 0.5666, 0.6614, 0.6369], ["Zn", 0.2761, 0.7571, 0.942], ["O", 0.5259, 0.3182, 0.9488], ["N", 0.8481, 0.4097, 0.4931], ["O", 0.4317, 0.6715, 0.7168], ["Zr", 0.1766, 0.1156, 0.8617], ["N", 0.177, 0.695, 0.6621], ["Zr", 0.2925, 0.5132, 0.5148], ["N", 0.1418, 0.2577, 0.6117], ["Zn", 0.7347, 0.6776, 0.6634], ["O", 0.5322, 0.4727, 0.7035], ["O", 0.8856, 0.6442, 0.796], ["Zn", 0.678, 0.8403, 0.5443], ["O", 0.7012, 0.4636, 0.9457], ["Zn", 0.5665, 0.4776, 0.8343], ["O", 0.6007, 0.2764, 0.6875], ["O", 0.3883, 0.256, 0.7637], ["Zr", 0.0104, 0.2433, 0.8113], ["Zn", 0.1018, 0.6338, 0.9124], ["O", 0.6916, 0.9146, 0.937], ["N", 0.212, 0.5784, 0.7468], ["N", 0.8885, 0.1169, 0.5783], ["N", 0.3968, 0.8445, 0.9664], ["N", 0.184, 0.0704, 0.7285], ["O", 0.005, 0.5383, 0.8819], ["Zn", 0.5748, 0.8294, 0.6189], ["O", 0.1369, 0.3341, 0.7146], ["Zr", 0.7457, 0.2002, 0.7151], ["O", 0.333, 0.9454, 0.4607], ["O", 0.041, 0.1611, 0.9642], ["N", 0.829, 0.1528, 0.4953], ["Zr", 0.7024, 0.0382, 0.8925], ["Zn", 0.8278, 0.5065, 0.8977], ["N", 0.055, 0.2648, 0.8681], ["N", 0.1716, 0.9788, 0.6318], ["Zr", 0.9415, 0.7706, 0.5068], ["Zn", 0.1103, 0.4242, 0.862], ["Zn", 0.0072, 0.0034, 0.9547], ["Zr", 0.2867, 0.7382, 0.7464], ["Zn", 0.5144, 0.1184, 0.7685], ["Zn", 0.9777, 0.1953, 0.9113], ["O", 0.6362, 0.2277, 0.7632], ["O", 0.2197, 0.7662, 0.5854], ["N", 0.971, 0.8817, 0.5535], ["Zn", 0.7361, 0.526, 0.5036], ["O", 0.3519, 0.5106, 0.9455], ["Zn", 0.2112, 0.3092, 0.6634], ["Zn", 0.3297, 0.5532, 0.8858], ["Zr", 0.5239, 0.5096, 0.9383], ["O", 0.5612, 0.6506, 0.9664], ["O", 0.4619, 0.4825, 0.7865], ["O", 0.1001, 0.1072, 0.462], ["N", 0.521, 0.5702, 0.8794], ["N", 0.3438, 0.716, 0.8043], ["Zn", 0.2335, 0.1026, 0.6021], ["N", 0.0211, 0.058, 0.8149], ["O", 0.5143, 0.0353, 0.8991], ["Zn", 0.0911, 0.016, 0.683], ["Zn", 0.5076, 0.889, 0.9247], ["O", 0.9672, 0.9267, 0.4761], ["Zn", 0.4445, 0.5656, 0.6652], ["Zr", 0.6947, 0.2657, 0.8347], ["O", 0.8959, 0.868, 0.7728], ["Zr", 0.1977, 0.5979, 0.6069], ["O", 0.6826, 0.218, 0.5655], ["O", 0.3137, 0.8628, 0.7037], ["N", 0.4247, 0.4419, 0.4827], ["Zn", 0.6754, 0.1095, 0.4958], ["Zr", 0.7218, 0.0678, 0.5985], ["O", 0.0408, 0.7869, 0.8459], ["Zn", 0.9193, 0.6728, 0.855], ["O", 0.6648, 0.1582, 0.9778], ["Zr", 0.8331, 0.2696, 0.5446], ["Zr", 0.2208, 0.7987, 0.8406], ["Zr", 0.7284, 0.2842, 0.9367], ["O", 0.7211, 0.5797, 0.7423], ["Zr", 0.9782, 0.0572, 0.5231], ["Zn", 0.012, 0.7614, 0.7851], ["O", 0.6948, 0.9037, 0.7868], ["Zn", 0.085, 0.4775, 0.7454], ["O", 0.6388, 0.2077, 0.8915], ["O", 0.7181, 0.4334, 0.8089], ["O", 0.4849, 0.0589, 0.7116], ["O", 0.4516, 0.0051, 0.8007], ["Zr", 0.5432, 0.5869, 0.7499], ["Zn", 0.1102, 0.9193, 0.5804], ["Zn", 0.8718, 0.8405, 0.5972], ["O", 0.0037, 0.8644, 0.6935], ["O", 0.814, 0.0597, 0.7388], ["O", 0.9147, 0.4113, 0.5737], ["O", 0.9716, 0.1347, 0.674], ["N", 0.9199, 0.8733, 0.9693], ["Zn", 0.6476, 0.6915, 0.8857], ["O", 0.3741, 0.2354, 0.656], ["O", 0.5505, 0.8201, 0.8698], ["Zn", 0.2375, 0.0336, 0.4965], ["N", 0.5148, 0.1331, 0.4864], ["Zn", 0.0504, 0.3877, 0.6049], ["Zn", 0.3324, 0.0158, 0.7215], ["O", 0.7056, 0.1133, 0.6589], ["O", 0.633, 0.5947, 0.466], ["Zr", 0.5203, 0.1421, 0.6624]]}, "structure_after_r2scan": {"lattice_angstrom": [[11.782, 0.0, 0.0], [0.0, 11.782, 0.0], [0.0, 0.0, 33.592]], "sites_fractional": [["Ga", 0.0166, 0.9973, 0.4305], ["In", 0.1851, 0.2583, 0.4469], ["Ga", 0.9964, 0.556, 0.4281], ["In", 0.2865, 0.7625, 0.4463], ["Ga", 0.4581, 0.0307, 0.4437], ["In", 0.8227, 0.2726, 0.4495], ["Ga", 0.5233, 0.4924, 0.4436], ["In", 0.7041, 0.7346, 0.4435], ["As", 0.0952, 0.3912, 0.3941], ["As", 0.3614, 0.156, 0.3957], ["As", 0.1298, 0.857, 0.3948], ["As", 0.4006, 0.6241, 0.399], ["As", 0.632, 0.3551, 0.4014], ["As", 0.891, 0.1285, 0.3935], ["As", 0.5945, 0.8895, 0.4021], ["As", 0.8568, 0.6518, 0.3899], ["Ga", 0.999, 0.2509, 0.3487], ["In", 0.2538, 0.0032, 0.3529], ["Ga", 0.0015, 0.7536, 0.3495], ["In", 0.2562, 0.5046, 0.3536], ["Ga", 0.5025, 0.2517, 0.3533], ["In", 0.7448, 0.9987, 0.3542], ["Ga", 0.5002, 0.754, 0.3525], ["In", 0.7417, 0.491, 0.3525], ["As", 0.1151, 0.125, 0.3069], ["As", 0.385, 0.375, 0.3069], ["As", 0.1151, 0.625, 0.3069], ["As", 0.385, 0.875, 0.3069], ["As", 0.6151, 0.125, 0.3069], ["As", 0.885, 0.375, 0.3069], ["As", 0.6151, 0.625, 0.3069], ["As", 0.885, 0.875, 0.3069], ["Ga", 0.0, 0.0, 0.263], ["In", 0.25, 0.25, 0.263], ["Ga", 0.0, 0.5, 0.263], ["In", 0.25, 0.75, 0.263], ["Ga", 0.5, 0.0, 0.263], ["In", 0.75, 0.25, 0.263], ["Ga", 0.5, 0.5, 0.263], ["In", 0.75, 0.75, 0.263], ["As", 0.1151, 0.375, 0.2192], ["As", 0.385, 0.125, 0.2192], ["As", 0.1151, 0.875, 0.2192], ["As", 0.385, 0.625, 0.2192], ["As", 0.6151, 0.375, 0.2192], ["As", 0.885, 0.125, 0.2192], ["As", 0.6151, 0.875, 0.2192], ["As", 0.885, 0.625, 0.2192], ["Ga", 0.0, 0.25, 0.1754], ["In", 0.25, 0.0, 0.1754], ["Ga", 0.0, 0.75, 0.1754], ["In", 0.25, 0.5, 0.1754], ["Ga", 0.5, 0.25, 0.1754], ["In", 0.75, 0.0, 0.1754], ["Ga", 0.5, 0.75, 0.1754], ["In", 0.75, 0.5, 0.1754], ["As", 0.1151, 0.125, 0.1315], ["As", 0.385, 0.375, 0.1315], ["As", 0.1151, 0.625, 0.1315], ["As", 0.385, 0.875, 0.1315], ["As", 0.6151, 0.125, 0.1315], ["As", 0.885, 0.375, 0.1315], ["As", 0.6151, 0.625, 0.1315], ["As", 0.885, 0.875, 0.1315], ["Ga", 0.001, 0.0014, 0.0876], ["In", 0.2469, 0.2541, 0.0843], ["Ga", 0.0016, 0.4988, 0.0858], ["In", 0.2479, 0.7512, 0.0884], ["Ga", 0.5058, 0.9968, 0.0867], ["In", 0.7504, 0.2467, 0.0879], ["Ga", 0.4973, 0.5005, 0.0884], ["In", 0.751, 0.7477, 0.0854], ["As", 0.1081, 0.3751, 0.0372], ["As", 0.3951, 0.1268, 0.0396], ["As", 0.1227, 0.883, 0.0418], ["As", 0.3719, 0.6162, 0.0454], ["As", 0.616, 0.3777, 0.0446], ["As", 0.8706, 0.1058, 0.0448], ["As", 0.6132, 0.8696, 0.0404], ["As", 0.8943, 0.6282, 0.0394], ["Ga", 0.9713, 0.2405, 0.0029], ["In", 0.3055, 0.9541, 0.0033], ["Ga", 0.0127, 0.7605, 0.9944], ["In", 0.2194, 0.5337, 0.9944], ["Ga", 0.5385, 0.2289, 0.9995], ["In", 0.7522, 0.979, 0.9904], ["Ga", 0.4842, 0.7402, 0.0021], ["In", 0.7766, 0.4736, 0.0019], ["Zn", 0.9876, 0.2402, 0.7055], ["N", 0.1589, 0.0381, 0.5419], ["O", 0.1651, 0.4128, 0.4893], ["Zr", 0.378, 0.7584, 0.5547], ["O", 0.7815, 0.3433, 0.8819], ["N", 0.853, 0.3243, 0.7243], ["O", 0.5428, 0.0475, 0.6089], ["O", 0.3937, 0.9214, 0.5388], ["O", 0.069, 0.0168, 0.9011], ["O", 0.2539, 0.9468, 0.8525], ["O", 0.7736, 0.7689, 0.5001], ["O", 0.3099, 0.3604, 0.555], ["Zn", 0.4082, 0.0276, 0.8485], ["Zr", 0.4836, 0.0541, 0.5497], ["N", 0.7907, 0.6595, 0.8949], ["O", 0.4242, 0.8168, 0.6172], ["O", 0.548, 0.7229, 0.554], ["O", 0.5195, 0.3027, 0.8357], ["Zr", 0.7473, 0.7482, 0.7644], ["O", 0.9284, 0.6186, 0.5447], ["Zn", 0.4476, 0.2664, 0.4848], ["Zn", 0.8684, 0.9114, 0.7108], ["O", 0.8177, 0.9388, 0.8601], ["O", 0.1427, 0.5128, 0.5584], ["N", 0.2934, 0.4565, 0.6474], ["Zr", 0.0132, 0.4848, 0.5142], ["Zn", 0.4154, 0.6759, 0.8596], ["O", 0.1871, 0.209, 0.8065], ["O", 0.8372, 0.1929, 0.8078], ["Zr", 0.3466, 0.2968, 0.8218], ["Zn", 0.2499, 0.5453, 0.6947], ["Zn", 0.2289, 0.2021, 0.7448], ["O", 0.3627, 0.1595, 0.5756], ["O", 0.8589, 0.3254, 0.9763], ["Zn", 0.0136, 0.1356, 0.6187], ["Zn", 0.2895, 0.5396, 0.8], ["Zr", 0.2819, 0.827, 0.6496], ["N", 0.5236, 0.4124, 0.6141], ["Zn", 0.5092, 0.3031, 0.736], ["Zn", 0.9833, 0.9332, 0.8602], ["O", 0.0338, 0.2321, 0.5301], ["Zn", 0.1117, 0.9901, 0.7741], ["Zr", 0.869, 0.5479, 0.5992], ["N", 0.3331, 0.1752, 0.8687], ["Zr", 0.8349, 0.4727, 0.7706], ["Zn", 0.4655, 0.1968, 0.9026], ["Zn", 0.6403, 0.3917, 0.6556], ["O", 0.0428, 0.5216, 0.6295], ["O", 0.7591, 0.7786, 0.7066], ["N", 0.2543, 0.4363, 0.8441], ["O", 0.8179, 0.1203, 0.9212], ["N", 0.2529, 0.6829, 0.8893], ["O", 0.9587, 0.5544, 0.7181], ["Zr", 0.1965, 0.2114, 0.5454], ["Zr", 0.3792, 0.3282, 0.6084], ["Zr", 0.5636, 0.566, 0.586], ["N", 0.7261, 0.873, 0.6026], ["Zn", 0.5266, 0.8374, 0.8103], ["O", 0.9913, 0.403, 0.7923], ["O", 0.3117, 0.6794, 0.5028], ["Zn", 0.8185, 0.7867, 0.9287], ["O", 0.3759, 0.579, 0.5728], ["N", 0.1277, 0.6746, 0.9661], ["O", 0.7151, 0.538, 0.5614], ["N", 0.7666, 0.4891, 0.6455], ["N", 0.8927, 0.6956, 0.6339], ["Zr", 0.0109, 0.6808, 0.6772], ["O", 0.2883, 0.1965, 0.4927], ["O", 0.5936, 0.6989, 0.7879], ["O", 0.1486, 0.8135, 0.7794], ["O", 0.6677, 0.0769, 0.8306], ["Zn", 0.8653, 0.4457, 0.6856], ["Zr", 0.8152, 0.0088, 0.8012], ["O", 0.6477, 0.9911, 0.5414], ["N", 0.0328, 0.6247, 0.4753], ["O", 0.5809, 0.6464, 0.6385], ["Zn", 0.271, 0.7471, 0.9425], ["O", 0.5188, 0.3038, 0.9488], ["N", 0.8616, 0.4035, 0.4916], ["O", 0.4173, 0.6406, 0.7168], ["Zr", 0.1713, 0.1056, 0.8608], ["N", 0.1853, 0.6814, 0.6639], ["Zr", 0.3005, 0.4948, 0.516], ["N", 0.153, 0.2427, 0.6133], ["Zn", 0.7425, 0.66, 0.664], ["O", 0.5395, 0.4474, 0.7071], ["O", 0.8774, 0.6347, 0.796], ["Zn", 0.6842, 0.8261, 0.546], ["O", 0.6939, 0.451, 0.946], ["Zn", 0.5569, 0.4681, 0.8359], ["O", 0.6006, 0.2538, 0.687], ["O", 0.373, 0.2635, 0.7623], ["Zr", 0.0036, 0.2309, 0.8112], ["Zn", 0.0932, 0.6278, 0.9117], ["O", 0.6814, 0.9031, 0.9357], ["N", 0.206, 0.5685, 0.7495], ["N", 0.8992, 0.1017, 0.579], ["N", 0.392, 0.8357, 0.9664], ["N", 0.1975, 0.0486, 0.7318], ["O", 0.9969, 0.5294, 0.8826], ["Zn", 0.5851, 0.814, 0.6207], ["O", 0.1289, 0.3188, 0.7165], ["Zr", 0.7469, 0.1853, 0.7156], ["O", 0.3375, 0.9319, 0.458], ["O", 0.0344, 0.1523, 0.9641], ["N", 0.8357, 0.1445, 0.4956], ["Zr", 0.6917, 0.026, 0.8909], ["Zn", 0.8152, 0.4958, 0.8981], ["N", 0.0484, 0.2513, 0.8682], ["N", 0.1861, 0.9651, 0.6341], ["Zr", 0.9444, 0.762, 0.5077], ["Zn", 0.094, 0.4132, 0.8594], ["Zn", 0.9982, 0.9953, 0.9536], ["Zr", 0.2828, 0.727, 0.7492], ["Zn", 0.5684, 0.0517, 0.7712], ["Zn", 0.9691, 0.1851, 0.9112], ["O", 0.6362, 0.2048, 0.7634], ["O", 0.2268, 0.7521, 0.5876], ["N", 0.9818, 0.8683, 0.5547], ["Zn", 0.745, 0.5151, 0.504], ["O", 0.3395, 0.4924, 0.9479], ["Zn", 0.1957, 0.3211, 0.6644], ["Zn", 0.3004, 0.5148, 0.8917], ["Zr", 0.5157, 0.4942, 0.9408], ["O", 0.5514, 0.6343, 0.9695], ["O", 0.4538, 0.4793, 0.7902], ["O", 0.1046, 0.0973, 0.4598], ["N", 0.514, 0.5515, 0.8829], ["N", 0.3429, 0.7123, 0.807], ["Zn", 0.2676, 0.1014, 0.6234], ["N", 0.0174, 0.0452, 0.816], ["O", 0.508, 0.0211, 0.8961], ["Zn", 0.1069, 0.9945, 0.6863], ["Zn", 0.5009, 0.8777, 0.9237], ["O", 0.9675, 0.9172, 0.4759], ["Zn", 0.4535, 0.5193, 0.6637], ["Zr", 0.6878, 0.2567, 0.8341], ["O", 0.884, 0.8568, 0.7762], ["Zr", 0.2044, 0.5851, 0.6091], ["O", 0.6965, 0.2062, 0.5677], ["O", 0.3221, 0.8495, 0.7078], ["N", 0.4314, 0.427, 0.483], ["Zn", 0.6813, 0.1012, 0.4978], ["Zr", 0.7316, 0.0522, 0.599], ["O", 0.0332, 0.7727, 0.8494], ["Zn", 0.9078, 0.6597, 0.8547], ["O", 0.6591, 0.1465, 0.9783], ["Zr", 0.847, 0.2524, 0.5461], ["Zr", 0.2099, 0.7902, 0.8408], ["Zr", 0.7216, 0.2715, 0.9367], ["O", 0.7184, 0.573, 0.7418], ["Zr", 0.987, 0.0407, 0.5235], ["Zn", 0.0017, 0.7498, 0.7866], ["O", 0.6736, 0.907, 0.7817], ["Zn", 0.0848, 0.4623, 0.7478], ["O", 0.6326, 0.196, 0.8914], ["O", 0.7117, 0.4222, 0.8074], ["O", 0.5009, 0.0333, 0.7144], ["O", 0.4389, 0.9738, 0.7948], ["Zr", 0.5365, 0.5695, 0.7501], ["Zn", 0.127, 0.9114, 0.5809], ["Zn", 0.883, 0.8237, 0.5983], ["O", 0.0103, 0.8441, 0.6968], ["O", 0.8222, 0.0481, 0.7388], ["O", 0.9277, 0.3984, 0.5718], ["O", 0.9857, 0.1094, 0.6745], ["N", 0.9093, 0.865, 0.9681], ["Zn", 0.6356, 0.6762, 0.8833], ["O", 0.3806, 0.2007, 0.6533], ["O", 0.5302, 0.7981, 0.8703], ["Zn", 0.2391, 0.0205, 0.4913], ["N", 0.5186, 0.1177, 0.488], ["Zn", 0.068, 0.3769, 0.5998], ["Zn", 0.3517, 0.9943, 0.7368], ["O", 0.7144, 0.0952, 0.6597], ["O", 0.6397, 0.5822, 0.466], ["Zr", 0.5295, 0.1122, 0.6641]]}, "definitions": "The barrier for holes is the channel's valence edge less the insulator's, and that for electrons is the insulator's conduction edge less the channel's. By our own rule, the glass's valence edge passes over one filled level for every 20 anions, which in oxides usually puts it 0.2 to 0.7 eV under the highest, and with nitrogen can put it further. Its conduction edge passes over up to as many empty levels that are spread over fewer than ten atoms.", "run_times": ["r²SCAN and HSE06 on the channel's crystal in our DFT code (8 atoms): 279 s on 16 vCPUs (AMD EPYC).", "melt, quench and vibrations of the glass with PET-MAD, 6 runs (122 atoms): 2,447 to 2,571 s each on 4 vCPUs (AMD EPYC).", "r²SCAN relaxation of the glass in our DFT code, 6 runs (122 atoms): 163 to 595 s each on 16 vCPUs (AMD EPYC, Intel Xeon).", "levels of the glass in our DFT code, once with HSE06 and twice with dielectric-dependent PBE0, 6 runs (122 atoms): 713 to 1,082 s each on 16 vCPUs (Intel Xeon).", "melt and quench of the insulator on the channel with PET-MAD, 10 runs (265 atoms): 601 to 1,542 s each on 16 vCPUs (AMD EPYC, Intel Xeon).", "r²SCAN relaxation of the stack in our DFT code, 10 runs (265 atoms): 238 to 955 s each on 16 vCPUs (AMD EPYC, Intel Xeon)."]}